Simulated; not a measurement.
{"formula": "KCaPuBr6", "space_group": "P-31c", "property": "relaxed structure and formation energy", "method": {"name": "r²SCAN+rVV10", "program": "dft", "known_error": "On compounds of Pa to Cm in our tests, with or without rVV10, it missed over 50 measured formation enthalpies by 0.07 to 0.08 eV per atom and 147 volumes by 2.2% on average."}, "notes": ["A learned potential took the relaxation's first steps, and DFT finished it. No distortion of lower symmetry was looked for, except any that an order of spins or orbitals brings, so the crystal may be unstable against one.", "The values with spin–orbit coupling rest on a further run, with no atom moved and the spins started along c. All the others leave it out. With Pa to Cm we haven't tested the coupling's effect on the formation energy against measurement, and it can differ much between functionals and between programs.", "The hull is built from a list of measured and predicted phases of these elements, in the same method. Most of those were relaxed by a learned potential and then loosely by DFT, which in a few left the potential's cell as it was.", "In our tests the cohesive energies of Th to Cm missed by up to 1 eV per atom.", "The density takes Pu's mass number as 244.", "The formation energy is relative to bcc K, fcc Ca, distorted δ-Pu (not its usual form, antiferromagnetic in r²SCAN+rVV10, unlike the real metal) and solid Br₂.", "Our list of phases has no other structure of this formula, so none was compared.", "A partly filled 5f shell has several states in r²SCAN, and a calculation can end in one that is up to 0.1 eV per atom above the lowest, with another gap and another ranking of the magnetic orders.", "The moments on plutonium are the spins alone, without the orbital moment, which opposes the spin and is usually as large or larger. The real moments on plutonium, and their order, may be quite different, or they may vanish. With five 5f electrons plutonium's real moment is about 1 μB at most, and with six it is zero, so a larger spin here doesn't mean a larger real moment.", "Plutonium has no stable isotope, so this crystal is radioactive.", "Its gap is called direct or indirect in the zone of the magnetic cell, which is twice as large as the crystal's primitive cell and folds its bands. r²SCAN puts the filled 5f levels of plutonium too high and the empty ones too low, so the real gap may be much wider than r²SCAN's, as it was by 1.5 to 2 eV in our tests of three dioxides.", "With spin–orbit coupling a gap in r²SCAN+rVV10 is usually too narrow, so it needn't be nearer the real one than the gap without.", "r²SCAN+rVV10 can choose the wrong magnetic order, or give one to a crystal that really has none."], "caution": "Some of these results are doubtful; see the notes after them.", "structure": {"cell": {"a": 7.458, "c": 13.531}, "sites": [["K", "2b", 0, 0, 0], ["Ca", "2c", "1/3", "2/3", 0.25], ["Pu", "2d", "2/3", "1/3", 0.25], ["Br", "12i", 0.0005, 0.3653, 0.6298]], "relaxed_in": "r²SCAN+rVV10", "before_relaxation": {"source": "a calculated one from the Alexandria database", "space_group": "P-31c", "cell": {"a": 7.558, "c": 14.291}, "sites": [["K", "2b", 0, 0, 0], ["Ca", "2c", "1/3", "2/3", 0.25], ["Pu", "2d", "2/3", "1/3", 0.25], ["Br", "12i", 0.0027, 0.367, 0.6363]]}}, "values": {"formation_energy_eV_per_atom": -2.059, "energy_above_hull_meV_per_atom": 31, "cohesive_energy_eV_per_atom": 3.81, "band_gap_eV": 1.11, "gap_is_direct": true, "least_direct_gap_eV": 1.11, "density_g_per_cm3": 4.09, "volume_Å3_per_atom": 36.21, "magnetic_order": "antiferromagnetic", "kind_of_order_is_decided_in_this_method": true, "net_moment_μB_per_formula_unit": 0.0, "formation_energy_with_spin_orbit_eV_per_atom": -2.044, "band_gap_with_spin_orbit_eV": 0.96, "dimensions_of_bonding": 3, "is_polar": false, "nearest_neighbours_Å": {"Ca–Br": 2.88, "Pu–Br": 2.88, "K–Br": 3.24}, "neighbours": {"K": "6 Br at 3.24 Å [KBr₆ octahedron, angles 87 to 93°]", "Ca": "6 Br at 2.88 Å [CaBr₆ octahedron, angles 83 to 95°]", "Pu": "6 Br at 2.88 Å [PuBr₆ octahedron, angles 83 to 95°]", "Br": "1 Pu at 2.88 Å, 1 Ca at 2.88 Å and 1 K at 3.24 Å"}, "lowest_mixture_of_other_formulas": [{"formula": "K2PuBr5", "space_group": "Pnma", "share_of_atoms": 0.444, "formation_energy_eV_per_atom": -2.012, "structure_is_by_analogy": true}, {"formula": "CaBr2", "space_group": "R-3m", "share_of_atoms": 0.333, "formation_energy_eV_per_atom": -2.298, "structure_is_from": "Alexandria"}, {"formula": "PuBr3", "space_group": "C2/m", "share_of_atoms": 0.222, "formation_energy_eV_per_atom": -1.936, "structure_is_from": "the Materials Project"}], "energy_above_that_mixture_meV_per_atom": 31}, "notes_on_the_results": {"notes": ["The lowest orders that were compared lie within 1 meV per magnetic atom of each other, so in this method the crystal would order only below about 10 K, if at all, unless other pairs of spins couple more strongly.", "Through its 6 Br, Ca shares edges with 3 Pu. Through its 6 Br, Pu shares edges with 3 Ca. That count leaves out K.", "The CaBr₂ in the mixture lies 7 meV per atom below a measured form, which is in space group Pnnm (COD 4031227).", "The starting structure's symmetry leaves electrons in a partly filled degenerate level, so strains that split it were tried too, and led to this state.", "Spin–orbit coupling, which the search of orders leaves out, splits an f shell's levels by itself, so the real crystal may gain nothing by distorting.", "A distortion to a lower symmetry strains the crystal by up to 0.3% and shifts atoms by up to 0.02 Å, which is averaged out in the structure that is given.", "Its band edges weren't searched for again with spin–orbit coupling, so its gap with that may be too wide."]}, "run_times": {"relaxation_and_ground_state": ["The learned potential PET-OMat, first guess at the structure, which DFT may not use (18 atoms): 11 s on 4 vCPUs (AMD EPYC).", "r²SCAN+rVV10 single point (18 atoms, 18 k-points, spin-polarised): 2.5 min on 4 vCPUs (Intel Xeon).", "r²SCAN+rVV10 single point, 18 runs (spin-polarised): from 23 s (18 atoms, 48 k-points, light settings) to 4.6 min (36 atoms, 48 k-points, light settings) on 16 vCPUs, summing to 35 min.", "r²SCAN+rVV10 single point (36 atoms, 45 k-points, spin-polarised): 17 min on 32 vCPUs (Intel Xeon).", "r²SCAN+rVV10 relaxation, 7 runs (spin-polarised): from 2.1 min (36 atoms, 45 k-points, 2 steps) to 22 min (36 atoms, 12 k-points, 10 steps) on 16 vCPUs, summing to 47 min.", "r²SCAN+rVV10 single point with band energies, 2 runs (36 atoms, 45 k-points, spin-polarised): 13 min (bands at 14 k-points) and 24 min (bands at 77 k-points) on 32 vCPUs (Intel Xeon).", "r²SCAN+rVV10 single point with band energies (36 atoms, 8 k-points, bands at 10 k-points, spin-polarised): 11 min on 16 vCPUs (Intel Xeon).", "r²SCAN+rVV10+SOC single point with band energies (36 atoms, 8 k-points, bands at 10 k-points): 33 min on 32 vCPUs (Intel Xeon).", "Together these used 71 vCPU-hours."]}}